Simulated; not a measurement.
{"formula": "Cs2ZnSe2", "space_group": "Ibam", "property": "electric field gradients and quadrupole couplings", "method": {"name": "r²SCAN+rVV10", "program": "dft", "known_error": "In our tests on 74 crystals, 83 quadrupole couplings of various elements lay typically 10% from the measured ones, and within 25% four times in five, though small ones can be far off."}, "notes": ["The gradients are for atoms at rest. Vzz is the tensor's principal value of largest size. A coupling is the size of eQVzz/h, for the isotope's tabulated quadrupole moment Q (Stone, IAEA, INDC(NDS)-0833, 2021).", "The remaining notes are on the crystal's structure and ground state.", "The gap in r²SCAN+rVV10 is typically 20 to 30% too narrow, by our tests."], "values": {"sites": {"Cs": {"Vzz_1e21_V_per_m2": -4.82, "asymmetry": 0.61, "isotope": "133Cs", "quadrupole_coupling_size_MHz": 0.4, "highest_NQR_line_MHz": 0.082}, "Zn": {"Vzz_1e21_V_per_m2": -1.41, "asymmetry": 0.56, "Vzz_axis": "along c", "isotope": "67Zn", "quadrupole_coupling_size_MHz": 4.16, "highest_NQR_line_MHz": 1.18}, "Se": {"Vzz_1e21_V_per_m2": -12.9, "asymmetry": 0.26}}}, "structure": {"cell": {"a": 7.386, "b": 14.281, "c": 6.619}, "sites": [["Cs", "8j", 0.1689, 0.3527, 0], ["Zn", "4a", 0, 0, 0.25], ["Se", "8j", 0.1747, 0.0953, 0]], "relaxed_in": "r²SCAN+rVV10", "starting_structure": "a calculated one, made by putting other elements into a structure from the Materials Project or the Crystallography Open Database and relaxing it with the learned potential PET-OMat"}, "ground_state": {"method": "r²SCAN+rVV10", "program": "dft", "energy_above_hull_meV_per_atom": 0, "magnetic_order": "none"}, "run_times": {"this_property": ["r²SCAN+rVV10 single point with electric field gradients (10 atoms, 120 k-points): 33 s on 4 vCPUs (Intel Xeon)."]}}